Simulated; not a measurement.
{"formula": "BaPdO2", "space_group": "Cmcm", "property": "infrared spectrum", "method": {"name": "r²SCAN, from the harmonic vibrations at Γ and the Born charges", "program": "dft", "known_error": "In our tests of r²SCAN on 200 measured infrared and Raman lines of 41 crystals, half of the frequencies were within 1.6% and nine in ten within 7%, soft ones worst, but no intensity was compared with a measurement."}, "notes": ["By symmetry, the optical modes are 4Ag + 3B1g + B2g + 4B3g, seen in Raman spectra alone; 3B1u + 3B2u + 2B3u, seen in infrared spectra alone; and Au, seen in neither.", "Only a few kinds of bond are examined in naming a mode's motion, so it may also stretch others.", "The lines are at their harmonic, transverse frequencies. Stability away from Γ wasn't calculated. Intensities are areas, averaged over directions and for a mole of the formula as it's written. A relative one has the largest as 100, and is null where symmetry forbids the line. Brackets give the direction of the field that is absorbed. Only the main shares of the kinetic energy are given.", "The remaining notes are on the crystal's structure and ground state.", "In our tests on compounds of Rh, Ir, Pd, Pt or Au with oxygen or a halogen, the gap in r²SCAN was typically 30 to 50% narrower than HSE06's, which may itself be too wide."], "caution": "The crystal's structure or ground state is in some doubt; see the notes after the results.", "values": {"infrared_active_lines": 8, "strongest_line_cm-1": 513, "its_intensity_km_per_mol": 1101, "total_intensity_km_per_mol": 2088, "highest_polar_longitudinal_frequency_cm-1": 638, "lines": [{"frequency_cm-1": 91, "symmetry": "B1u (∥ c)", "relative_intensity": 4, "raman_active": false, "kinetic_energy": "Ba 50%, Pd 42%"}, {"frequency_cm-1": 93, "symmetry": "B1g", "relative_intensity": null, "raman_active": true, "kinetic_energy": "Ba 74%"}, {"frequency_cm-1": 107, "symmetry": "Ag", "relative_intensity": null, "raman_active": true, "kinetic_energy": "Ba 99%"}, {"frequency_cm-1": 120, "symmetry": "B3g", "relative_intensity": null, "raman_active": true, "kinetic_energy": "Ba 99%"}, {"frequency_cm-1": 125, "symmetry": "B3u (∥ a)", "relative_intensity": 7, "raman_active": false, "kinetic_energy": "Ba 49%, Pd 48%"}, {"frequency_cm-1": 138, "symmetry": "B1g", "relative_intensity": null, "raman_active": true, "kinetic_energy": "Pd 88%"}, {"frequency_cm-1": 151, "symmetry": "Au", "relative_intensity": null, "raman_active": false, "kinetic_energy": "O 100%"}, {"frequency_cm-1": 156, "symmetry": "B2u (∥ b)", "relative_intensity": 12, "raman_active": false, "kinetic_energy": "Ba 50%, Pd 40%"}, {"frequency_cm-1": 170, "symmetry": "B1g", "relative_intensity": null, "raman_active": true, "kinetic_energy": "O 85%"}, {"frequency_cm-1": 200, "symmetry": "Ag", "relative_intensity": null, "raman_active": true, "kinetic_energy": "Pd 89%"}, {"frequency_cm-1": 279, "symmetry": "B3g", "relative_intensity": null, "raman_active": true, "kinetic_energy": "Pd 86%"}, {"frequency_cm-1": 289, "symmetry": "B3u (∥ a)", "relative_intensity": 11, "raman_active": false, "kinetic_energy": "O 85%"}, {"frequency_cm-1": 290, "symmetry": "B2g", "relative_intensity": null, "raman_active": true, "kinetic_energy": "O 100%"}, {"frequency_cm-1": 420, "symmetry": "B1u (∥ c)", "relative_intensity": 3, "raman_active": false, "kinetic_energy": "O 98%", "motion": "stretches Pd–O"}, {"frequency_cm-1": 464, "symmetry": "B3g", "relative_intensity": null, "raman_active": true, "kinetic_energy": "O 91%", "motion": "stretches Pd–O"}, {"frequency_cm-1": 477, "symmetry": "B2u (∥ b)", "relative_intensity": 51, "raman_active": false, "kinetic_energy": "O 78%, Pd 22%", "motion": "stretches Pd–O"}, {"frequency_cm-1": 481, "symmetry": "Ag", "relative_intensity": null, "raman_active": true, "kinetic_energy": "O 89%", "motion": "stretches Pd–O"}, {"frequency_cm-1": 492, "symmetry": "B3g", "relative_intensity": null, "raman_active": true, "kinetic_energy": "O 95%", "motion": "stretches Pd–O"}, {"frequency_cm-1": 513, "symmetry": "B1u (∥ c)", "relative_intensity": 100, "raman_active": false, "kinetic_energy": "O 82%, Pd 17%", "motion": "stretches Pd–O"}, {"frequency_cm-1": 533, "symmetry": "Ag", "relative_intensity": null, "raman_active": true, "kinetic_energy": "O 100%", "motion": "stretches Pd–O"}, {"frequency_cm-1": 576, "symmetry": "B2u (∥ b)", "relative_intensity": 1, "raman_active": false, "kinetic_energy": "O 100%", "motion": "stretches Pd–O"}]}, "structure": {"cell": {"a": 4.553, "b": 11.133, "c": 5.998}, "sites": [["Ba", "4c", 0, 0.1889, 0.25], ["Pd", "4c", 0, 0.4938, 0.25], ["O", "8f", 0, 0.376, 0.5103]], "relaxed_in": "r²SCAN", "starting_structure": "a calculated one, made by putting other elements into a structure from the Materials Project or the Crystallography Open Database and relaxing it with the learned potential PET-OMat"}, "ground_state": {"method": "r²SCAN", "program": "dft", "energy_above_hull_meV_per_atom": 21, "magnetic_order": "none"}, "notes_on_the_results": {"notes": ["The Born charges, as means over directions and each element's atoms, are 2.80 for Ba, 1.35 for Pd and −2.07 for O. A line's dipole needn't follow from the mean Born charges, since their principal values run from −0.72 to 3.43 for Pd and from −2.91 to −1.06 for O.", "The remaining notes are on the crystal's structure and ground state.", "The crystal lies 21 meV per atom above another structure of this formula, one from our own calculations in space group Pnma."]}, "run_times": {"this_property": ["r²SCAN DFPT Γ-point phonons, permittivity and Born charges with their ground state (8 atoms, 96 k-points, further k-points of its own for the field's response): 17 s on 16 vCPUs (AMD EPYC)."]}}